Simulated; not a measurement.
{"formula": "Ba2SrWO6", "space_group": "Fm-3m", "property": "electric field gradients and quadrupole couplings", "method": {"name": "r²SCAN", "program": "dft", "known_error": "In our tests on 74 crystals, 83 quadrupole couplings of various elements lay typically 10% from the measured ones, and within 25% four times in five, though small ones can be far off."}, "notes": ["The gradients are for atoms at rest. Vzz is the tensor's principal value of largest size. A coupling is the size of eQVzz/h, for the isotope's tabulated quadrupole moment Q (Stone, IAEA, INDC(NDS)-0833, 2021).", "Spin–orbit coupling is left out, which can move the gradients at and beside W. In our tests it moved some heavy elements' by next to nothing, and Bi's in Bi₂Se₃ by over half.", "The remaining notes are on the crystal's structure and ground state.", "In a wide-gap oxide of Ti, V, Nb, Ta, Mo or W, the gap in r²SCAN is typically 0 to 15% below the measured edge of absorption, by our tests."], "values": {"sites": {"Ba": {"Vzz_1e21_V_per_m2": 0.0}, "Sr": {"Vzz_1e21_V_per_m2": 0.0}, "W": {"Vzz_1e21_V_per_m2": 0.0}, "O": {"Vzz_1e21_V_per_m2": -1.11, "asymmetry": 0.0, "Vzz_axis": "along ⟨100⟩ (towards a neighbouring W)", "isotope": "17O", "quadrupole_coupling_size_MHz": 0.685, "highest_NQR_line_MHz": 0.205}}}, "structure": {"cell": {"a": 8.611}, "sites": [["Ba", "8c", 0.25, 0.25, 0.25], ["Sr", "4a", 0, 0, 0], ["W", "4b", 0.5, 0.5, 0.5], ["O", "24e", 0.2769, 0, 0]], "relaxed_in": "r²SCAN", "starting_structure": "a calculated one from the Materials Project"}, "ground_state": {"method": "r²SCAN", "program": "dft", "energy_above_hull_meV_per_atom": 23, "magnetic_order": "none"}, "notes_on_the_results": {"notes": ["Among the atoms of O, Vzz lies along 3 different directions.", "By Löwdin's projections, O's p orbital along the axis of Vzz holds 1.65 electrons, and the two across it 1.65 each on average. These counts move charge from anions to cations, so they compare only between sites with like neighbours, and to about 0.03 electron. In our tests an imbalance of under 0.2 electron followed the gradient poorly.", "The remaining notes are on the crystal's structure and ground state.", "The crystal lies 23 meV per atom above another structure of this formula, one from the Materials Project in space group C2/m."]}, "run_times": {"this_property": ["r²SCAN single point with electric field gradients (10 atoms, 6×6×6 k-mesh): 7 s on 4 vCPUs (Intel Xeon).", "r²SCAN single point (10 atoms, 6×6×6 k-mesh): 8 s on 4 vCPUs (Intel Xeon).", "Together these used 60 vCPU-seconds."]}}